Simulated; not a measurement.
{"film": "amorphous In–Ga–Zn oxide (In:Ga:Zn = 1:2:1)", "defect": "one added H", "method": "Plane-wave PAW DFT in VASP 6.6.1, with the potentials In_d, Ga_d_GW, Zn, O and H, at 450 eV, in a periodic amorphous cell of about 72 metal atoms, made self-consistent at the one k-point (¼, ¼, ¼). Each run begins with a rough one in PBEsol, which in a charged cell gives a BRMIX warning, as it starts from neutral atoms. Every run is a single point at a structure that r²SCAN relaxed in our DFT code, in a cell that a learned potential had quenched. A defect's structure is a minimum from a search about one site. It needn't be the lowest there, nor its charge the stable one. The cell has one defect for about 100 O, and a uniform background cancels any charge. Its O are matched to the perfect film's by the least movement, which also names any vacant site, and a distance from the defect is from the nearest of that site and its H. The O K edge is the absorption of X-rays by one O's 1s electron, in the dipole approximation, as the mean of three polarisations. The cell is made self-consistent, without spin, with a whole 1s electron or half of one taken from that O and from the cell, in the meta-GGA r²SCAN or LAK. With that density held, the empty levels are found at four special k-points. A line's energy is its level, plus the cost in total energy of the whole hole in the same functional, plus one constant for each method, which puts crystalline ZnO's highest peak at 537.6 eV, the median of seven published spectra, which span 1.1 eV. Lines are Gaussians, 1 eV wide at half height, and there are no vibrations or excitations of a second electron. Everything is for 528 to 548 eV. The edge is where the cross-section first reaches 0.25 Mb, the mean energy is weighted by it, and a peak is a maximum that stands out by 3% of the highest. An initial-state shift is the depth of r²SCAN's 1s level with no hole, less the mean in the perfect cell. For that, the levels of the half of the atoms that lie furthest from the defect are aligned with the perfect cell's. The O is the hydroxyl's, or at a vacancy the one within 4 Å whose level the vacancy changes most, up or down. It's compared with the O at the same site of the perfect film. A film's spectrum would be the mean over all its O. The initial-state shifts aren't corrected for the charged defect's periodic images or background. In, Ga and Zn count as bonded to O within 2.65, 2.35 and 2.5 Å, and to H within 2.45, 2.2 and 2.25, and H to O within 1.3.", "film's_making": "The film is modelled by 8 cubic, periodic and stoichiometric cells of 171 atoms, with no surface and no hydrogen of their own. A learned potential cooled each from a melt, at 10 K/ps from 1,900 to 700 K, at no pressure. r²SCAN relaxed the cells to zero pressure, though a cube keeps a shear stress of about 1 GPa, and aged them: it put a vacancy (neutral, and +2) or a proton at each O, or a hydride beside each metal atom, relaxed, undid that and relaxed again, and kept any form that was over 0.04 eV lower with no O–O or metal–metal bond. A wider search can still find lower ones. A sputtered or ALD film isn't made so, and its structure may differ.", "known_errors": "At three sites in r²SCAN with a whole hole, a 3×3×3 mesh in place of the four k-points changed the cross-section by 1% on average, and moved the edge and peaks by at most 0.1 eV, though a faint peak can come or go. No larger cell was tried, and no second code has repeated a spectrum.", "lab_check": "Six measured peaks of crystalline β-Ga₂O₃, In₂O₃ and Mg(OH)₂ were compared with our nearest ones. On the scale that we had fixed beforehand, from the highest peaks of ZnO and MgO, r²SCAN's with a whole hole were 1.0 eV off on average, or 30% of the peaks' spacing, which misses our bar of 15%. That matched different peaks of MgO, so after seeing the spectra we set the scale here on ZnO alone. On it the miss is 0.5 eV (15%) with a whole hole in either functional, which is no fresh test. Half a hole does as well on the oxides, but gives no separate first peak in the hydroxide. The heights weren't checked, and we found no measured spectrum of a film like these or of a defect.", "series": "O K edges: added H atoms in amorphous In–Ga–Zn oxide (In:Ga:Zn = 1:2:1)", "cell": {"name": "cell 3, site 118", "atoms_with_no_defect": "In18 Ga36 Zn18 O99", "side_Å": 12.83, "film's_density_g/cm³": 5.66}, "charge": "+1", "hydrogen_is": "a hydroxyl", "atoms_within_4_Å_of_the_defect_or_described_below,_by_their_numbers_in_this_cell,_xyz_in_Å": "H 171: 0.00 0.00 0.00; O 84: 0.24 -0.60 0.75; O 110: 0.06 0.37 -1.64; Zn 69: -1.57 -1.20 1.28; Ga 50: 1.27 0.34 2.00; In 10: 2.07 0.66 -1.11; O 128: 1.61 1.68 0.76; O 118: -1.86 2.01 -0.21; Ga 49: -0.85 1.97 -1.75; In 7: -0.80 -1.45 -2.22; O 141: -2.25 -1.85 -0.56; O 139: 2.35 -1.45 -1.28; Ga 25: 1.60 -2.77 -0.28; O 105: -2.57 0.22 2.08; O 123: 0.01 -3.19 -1.30; O 158: 0.15 0.50 3.46; O 97: 0.40 3.26 -1.28; O 134: 1.69 -2.77 1.53; O 162: -1.19 -2.97 1.78; Ga 32: -1.54 1.27 3.21; O 136: 2.90 -0.34 2.45; Zn 62: -3.50 1.62 0.74", "O": "atom 84", "is": "a hydroxyl's O", "neighbours_(and_how_many_O_each_metal_has)": "Ga at 1.87 Å (4 O), Zn at 1.98 Å (4 O); H at 0.987 Å", "from_the_defect_Å": 0.99, "in_the_perfect_film": "Ga at 1.86 Å (4 O), Zn at 1.97 Å (4 O), Ga at 2.14 Å (5 O), In at 2.37 Å (6 O)", "moved_from_there_Å": 0.48, "initial-state_shift_in_r²SCAN_eV": 0.71, "of_which_the_change_from_the_perfect_film_eV": 0.81, "absorption_in_the_perfect_film": {"cross-section_in_Mb_at_every_0.5_eV_from_528_eV": {"r²SCAN, whole hole": "0.00 0.00 0.00 0.00 0.00 0.00 0.02 0.08 0.24 0.46 0.70 0.89 0.87 0.88 0.93 0.95 0.97 0.85 0.69 0.60 0.58 0.61 0.64 0.70 0.81 0.78 0.69 0.61 0.50 0.39 0.33 0.32 0.32 0.33 0.35 0.36 0.36 0.33 0.31 0.30 0.29", "r²SCAN, half a hole": "0.00 0.00 0.00 0.00 0.00 0.01 0.04 0.12 0.23 0.39 0.62 0.76 0.77 0.84 0.95 1.10 1.15 1.01 0.84 0.75 0.73 0.70 0.72 0.87 0.98 0.98 0.95 0.85 0.68 0.51 0.43 0.40 0.39 0.41 0.43 0.43 0.40 0.37 0.36 0.33 0.33", "LAK, whole hole": "0.00 0.00 0.00 0.00 0.00 0.01 0.03 0.10 0.26 0.47 0.70 0.85 0.83 0.85 0.92 0.94 0.92 0.79 0.65 0.56 0.54 0.58 0.60 0.65 0.77 0.76 0.69 0.61 0.50 0.39 0.33 0.32 0.31 0.32 0.34 0.36 0.36 0.33 0.31 0.30 0.28"}, "peaks_in_eV_(and_Mb)": {"r²SCAN, whole hole": "533.6 (0.90), 535.9 (0.97), 540.1 (0.82), 545.7 (0.36)", "r²SCAN, half a hole": "535.9 (1.16), 540.2 (0.99), 545.3 (0.43)", "LAK, whole hole": "535.6 (0.95), 540.2 (0.79), 545.8 (0.36)"}, "edge_eV": {"r²SCAN, whole hole": 532.03, "r²SCAN, half a hole": 532.07, "LAK, whole hole": 531.98}, "mean_energy_eV": {"r²SCAN, whole hole": 538.58, "r²SCAN, half a hole": 538.91, "LAK, whole hole": 538.58}}, "absorption_with_the_defect": {"cross-section_in_Mb_at_every_0.5_eV_from_528_eV": {"r²SCAN, whole hole": "0.00 0.00 0.00 0.00 0.00 0.00 0.00 0.00 0.00 0.02 0.06 0.17 0.30 0.42 0.54 0.62 0.71 0.86 1.18 1.49 1.50 1.48 1.36 1.07 0.82 0.67 0.63 0.67 0.65 0.59 0.50 0.40 0.33 0.30 0.30 0.30 0.29 0.29 0.30 0.32 0.34", "r²SCAN, half a hole": "0.00 0.00 0.00 0.00 0.00 0.00 0.00 0.00 0.01 0.03 0.09 0.16 0.25 0.36 0.43 0.44 0.51 0.58 0.73 0.96 1.15 1.31 1.39 1.44 1.33 1.11 1.04 1.05 1.02 0.92 0.73 0.57 0.47 0.43 0.41 0.39 0.38 0.37 0.37 0.39 0.40", "LAK, whole hole": "0.00 0.00 0.00 0.00 0.00 0.00 0.00 0.00 0.00 0.02 0.06 0.15 0.28 0.39 0.52 0.61 0.71 0.87 1.21 1.49 1.44 1.39 1.30 1.05 0.81 0.66 0.59 0.64 0.66 0.60 0.53 0.42 0.34 0.29 0.28 0.29 0.28 0.29 0.30 0.32 0.34"}, "peaks_in_eV_(and_Mb)": {"r²SCAN, whole hole": "537.7 (1.52), 541.6 (0.68)", "r²SCAN, half a hole": "539.5 (1.44)", "LAK, whole hole": "537.6 (1.50), 541.8 (0.67)"}, "edge_eV": {"r²SCAN, whole hole": 533.79, "r²SCAN, half a hole": 534.02, "LAK, whole hole": 533.87}, "mean_energy_eV": {"r²SCAN, whole hole": 539.56, "r²SCAN, half a hole": 540.34, "LAK, whole hole": 539.59}}, "change_from_the_perfect_film_eV": {"edge": {"r²SCAN, whole hole": 1.76, "r²SCAN, half a hole": 1.95, "LAK, whole hole": 1.89}, "mean energy": {"r²SCAN, whole hole": 0.98, "r²SCAN, half a hole": 1.42, "LAK, whole hole": 1.0}}, "run_times": ["r²SCAN ground state, with core levels and field gradients, in VASP, 2 runs (171 to 172 atoms): 700 to 829 s each on 16 vCPUs (Intel Xeon).", "r²SCAN single point with a core hole, and its absorption at that density, in VASP, 2 runs (171 to 172 atoms): 1,950 to 2,153 s each on 16 vCPUs (Intel Xeon).", "r²SCAN single point with half a core hole, and its absorption at that density, in VASP, 2 runs (171 to 172 atoms): 1,427 to 2,068 s each on 16 vCPUs (Intel Xeon).", "LAK single point with a core hole, and its absorption at that density, in VASP, 2 runs (171 to 172 atoms): 2,576 to 2,839 s each on 16 vCPUs (AMD EPYC).", "LAK ground state, with core levels and field gradients, in VASP, 2 runs (171 to 172 atoms): 647 to 876 s each on 16 vCPUs (AMD EPYC, Intel Xeon)."]}